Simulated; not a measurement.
{"material": "amorphous SiO₂/largely crystalline HfO₂ with an oxide layer of 50% Ca and 50% Na", "family": "dipole layers between amorphous silica and largely crystalline hafnia", "design": {"dopant": "Na", "codopant": "Ca", "share": 50}, "added_cations_1e14_per_cm2": {"Ca": 3.63, "Na": 3.63}, "method": "Learned potentials made this structure. NEP89 quenched the two films, and PET-MAD relaxed them, and then, with every mass set to 25 u, melted the middle of the stack at 5000 K, held it at 3200 K for 4.5 ps, cooled it to 1400 K in 9 ps and then to 100 K, and relaxed it. r²SCAN at 500 eV (PAW, Γ point, dipole correction) then relaxed it for up to 12 steps, towards 0.12 eV/Å. Atoms tagged 0 stayed where the potentials put them, and those tagged 2 moved as one body. The undoped stacks' and crystalline oxides' values were calculated beforehand in the DFT code, with the same PAW files. A threshold shift is the vacuum step of a blank, which is the same stack with a layer of HfO₂, less this stack's.", "check_against_measurements": "This method missed its check: for six elements, differences between mean shifts were 0.32 V off, where 0.25 was allowed and predicting no change gives 0.44. That supports a large change's direction, and not its size. The other quantities are unchecked. No measured shift was compared for Ca. No measured shift was compared for Na.", "limits": "There is no silicon channel, gate metal or fixed charge, and the layer was put at the interface by hand. The potentials have no explicit long-range electrostatics. PET-MAD's energies favour large dipoles more than r²SCAN's do, so it probably exaggerates differences between layers. The slab's free faces can set its gap. The melt's height is fixed by an assumed volume for each oxide, which the added thickness mostly repeats.", "note": "This is one small glass. Its step scatters from glass to glass by 0.6 to 1.2 V, depending on the layer, so only the mean of many is a prediction. A state's shares are as the DFT code divides it among the atoms, and another division would give other shares.", "zero_of_the_shifts": "The blank only adds HfO₂ to HfO₂, which should shift nothing, yet its vacuum step lies 0.26 ± 0.05 V from that of the stack with no layer, for an unknown cause. So the zero of these shifts is unsure by about that much, and those from the blank were mostly more negative than the measured ones.", "threshold_shift_of_all_cells_V": {"mean": -1.185, "standard_error": 0.087, "cells": 128, "mean_from_the_stack_with_no_layer": -0.92}, "r2SCAN": {"vacuum_step_hafnia_less_silica_eV": 0.715, "slab_gap_eV": 2.694, "highest_filled_state_shares": {"O": 0.93, "Si": 0.0, "Hf": 0.05, "Na": 0.01, "Ca": 0.01}, "lowest_empty_state_shares": {"O": 0.58, "Si": 0.37, "Hf": 0.0, "Na": 0.04, "Ca": 0.01}, "threshold_shift_V": -2.303, "largest_force_left_eV_per_angstrom": 0.161, "dopants": {"Ca": {"effective_coordination_number": 4.73, "oxygen_bond_angstrom": 2.343, "share_of_its_oxygens_on_Si": 0.6, "share_of_its_oxygens_on_Hf": 0.6}, "Na": {"effective_coordination_number": 3.43, "oxygen_bond_angstrom": 2.349, "share_of_its_oxygens_on_Si": 0.64, "share_of_its_oxygens_on_Hf": 0.43}}, "Si_O_Si_bridges": 43, "oxygens_on_one_Si": 10, "O_O_bonds": 0}, "structure_from_the_learned_potentials": {"cell_angstrom": [10.5, 10.5, 28.0], "elements": "O Si O O Si O O O O O O O Si Si O O Si Si O O Si O O O O O O Si Si O Si Si O Si Si Si O Si O O O Si Si O O O O O Si Si O O Si Si O O O O O O Si O O O O Si O O O O Si O O O O Hf O O Hf O O O O O O O Hf O O O O O O Hf O O O O Hf O O O Hf Hf O O Hf Hf O O O O O O O O Hf O Hf O Hf Hf O Hf O Hf O Hf O Hf Hf O Hf O O Hf O Hf Hf O O Hf O Hf O O O Na O Ca Na O O Ca Ca Na Ca Na", "tags": "11101010001001110000010010011111101100010101111100010010000101001011001012222211221111222121212211221211112221111112122212222121211121212221121111111111111111", "positions_angstrom": [[10.333, 4.44, 12.841], [2.282, 7.922, 11.893], [10.48, 1.84, 13.398], [10.174, 3.996, 5.11], [6.681, 1.501, 11.672], [6.128, 1.006, 5.588], [6.018, 2.973, 11.87], [4.032, 7.667, 8.212], [0.287, 7.834, 7.426], [8.171, 8.088, 7.776], [5.678, 0.262, 12.031], [9.475, 1.37, 5.502], [5.433, 10.312, 6.482], [4.015, 3.412, 9.331], [9.821, 8.729, 9.788], [9.408, 10.212, 12.017], [9.619, 8.668, 8.176], [2.504, 10.096, 6.744], [2.319, 4.42, 5.489], [2.261, 8.677, 5.942], [0.765, 8.012, 5.882], [6.967, 7.218, 9.794], [1.303, 0.606, 6.371], [10.314, 9.224, 5.271], [8.647, 7.624, 11.861], [5.412, 8.695, 6.165], [7.575, 3.194, 5.412], [5.588, 4.552, 11.703], [4.931, 9.327, 11.669], [4.766, 4.6, 10.294], [7.15, 7.129, 11.391], [9.226, 0.786, 13.269], [10.261, 4.1, 9.666], [4.936, 7.294, 6.907], [5.517, 5.616, 14.562], [0.397, 3.363, 13.94], [6.409, 2.52, 7.714], [6.594, 1.3, 8.776], [6.242, 6.45, 7.354], [2.622, 3.118, 10.042], [8.523, 5.543, 8.334], [9.792, 8.765, 11.431], [10.264, 0.127, 6.155], [7.4, 1.237, 10.151], [8.748, 0.216, 14.642], [3.502, 8.972, 12.393], [7.036, 6.028, 14.383], [6.014, 8.134, 12.001], [9.132, 2.937, 5.819], [0.816, 5.0, 5.742], [6.099, 10.469, 7.965], [2.45, 7.889, 10.245], [6.217, 2.586, 6.089], [9.75, 4.507, 8.208], [2.34, 6.486, 12.549], [9.269, 3.171, 7.423], [0.504, 5.069, 7.34], [4.152, 6.164, 6.031], [0.719, 6.55, 5.178], [4.564, 9.423, 10.088], [3.755, 4.588, 6.262], [6.953, 5.502, 11.609], [2.544, 9.824, 8.336], [3.454, 4.271, 7.825], [0.75, 8.481, 12.047], [7.463, 6.754, 8.347], [7.973, 1.706, 12.619], [4.995, 2.044, 9.416], [3.888, 0.28, 6.342], [4.923, 3.544, 5.763], [3.381, 8.716, 9.228], [9.679, 10.195, 7.618], [3.806, 9.332, 17.173], [2.691, 2.304, 20.87], [10.465, 2.296, 21.064], [4.095, 7.546, 21.36], [2.723, 0.548, 22.821], [7.975, 0.548, 22.821], [10.391, 3.945, 17.39], [8.766, 7.521, 19.188], [10.459, 5.793, 21.069], [7.969, 4.047, 22.835], [3.662, 5.695, 17.233], [10.117, 3.817, 15.304], [6.601, 0.508, 18.807], [4.874, 5.052, 13.064], [9.342, 4.043, 21.36], [2.719, 4.045, 22.83], [0.284, 0.541, 22.879], [0.276, 7.267, 15.249], [2.682, 5.79, 20.873], [6.629, 4.053, 19.082], [7.932, 5.791, 20.874], [7.881, 5.686, 18.73], [7.942, 2.307, 20.874], [10.465, 9.291, 21.061], [1.095, 9.407, 17.116], [3.882, 7.546, 19.132], [1.432, 2.296, 22.452], [7.972, 7.544, 22.825], [1.28, 0.534, 19.05], [5.53, 7.551, 22.89], [4.807, 7.501, 17.213], [10.391, 0.527, 17.567], [1.306, 3.97, 18.958], [9.148, 4.04, 19.14], [4.095, 4.047, 21.359], [6.684, 2.299, 22.457], [5.211, 9.295, 21.068], [3.789, 2.327, 17.186], [9.112, 0.508, 19.217], [1.298, 7.527, 18.792], [9.111, 9.299, 17.208], [3.846, 4.024, 19.227], [9.061, 5.77, 17.102], [0.28, 7.544, 22.885], [5.156, 4.133, 17.633], [5.535, 0.547, 22.882], [9.347, 7.542, 21.357], [5.528, 4.047, 22.888], [7.816, 9.346, 18.714], [4.101, 0.549, 21.356], [2.72, 7.544, 22.827], [6.679, 5.796, 22.46], [5.216, 2.3, 21.067], [7.676, 2.286, 18.754], [5.208, 5.799, 21.074], [2.455, 9.306, 18.7], [2.689, 9.294, 20.872], [2.36, 5.74, 18.742], [10.473, 7.584, 17.128], [9.023, 2.197, 17.263], [1.431, 9.291, 22.452], [4.625, 6.879, 15.166], [7.941, 9.294, 20.872], [2.444, 2.258, 18.731], [0.277, 4.043, 22.886], [9.352, 0.543, 21.354], [6.682, 9.296, 22.454], [3.811, 0.559, 19.18], [6.36, 8.814, 17.416], [1.428, 5.791, 22.456], [6.201, 6.05, 17.664], [5.082, 0.595, 17.37], [5.343, 0.702, 15.444], [2.005, 3.558, 14.075], [6.288, 2.434, 17.272], [0.998, 2.184, 8.918], [1.06, 2.193, 17.136], [1.542, 4.655, 11.316], [7.022, 9.403, 15.169], [5.216, 4.276, 15.484], [1.095, 5.628, 17.089], [2.242, 6.006, 14.928], [3.911, 2.44, 14.892], [7.521, 2.022, 15.422], [9.188, 5.829, 14.551], [8.776, 3.849, 11.388]]}, "structure_after_r2SCAN": {"cell_angstrom": [10.5, 10.5, 28.0], "elements": "O Si O O Si O O O O O O O Si Si O O Si Si O O Si O O O O O O Si Si O Si Si O Si Si Si O Si O O O Si Si O O O O O Si Si O O Si Si O O O O O O Si O O O O Si O O O O Si O O O O Hf O O Hf O O O O O O O Hf O O O O O O Hf O O O O Hf O O O Hf Hf O O Hf Hf O O O O O O O O Hf O Hf O Hf Hf O Hf O Hf O Hf O Hf Hf O Hf O O Hf O Hf Hf O O Hf O Hf O O O Na O Ca Na O O Ca Ca Na Ca Na", "tags": "11101010001001110000010010011111101100010101111100010010000101001011001012222211221111222121212211221211112221111112122212222121211121212221121111111111111111", "positions_angstrom": [[10.06, 4.211, 12.508], [2.176, 7.852, 11.835], [10.385, 1.568, 12.952], [10.174, 3.996, 5.11], [6.628, 1.377, 11.665], [6.128, 1.006, 5.588], [6.138, 2.925, 11.737], [4.032, 7.667, 8.212], [0.287, 7.834, 7.426], [8.171, 8.088, 7.776], [5.526, 0.225, 11.959], [9.475, 1.37, 5.502], [5.433, 10.312, 6.482], [4.014, 3.333, 9.24], [9.804, 8.66, 9.778], [9.094, 9.964, 11.992], [9.619, 8.668, 8.176], [2.504, 10.096, 6.744], [2.319, 4.42, 5.489], [2.261, 8.677, 5.942], [0.765, 8.012, 5.882], [6.904, 7.207, 9.771], [1.303, 0.606, 6.371], [10.314, 9.224, 5.271], [8.625, 7.406, 11.785], [5.412, 8.695, 6.165], [7.575, 3.194, 5.412], [5.563, 4.444, 11.499], [4.856, 9.244, 11.671], [4.904, 4.501, 10.03], [7.084, 7.052, 11.363], [9.152, 0.542, 13.228], [10.271, 4.039, 9.627], [4.936, 7.294, 6.907], [5.056, 5.333, 14.245], [0.118, 3.101, 13.557], [6.409, 2.52, 7.714], [6.594, 1.3, 8.776], [6.242, 6.45, 7.354], [2.658, 3.042, 10.01], [8.523, 5.543, 8.334], [9.714, 8.606, 11.419], [10.264, 0.127, 6.155], [7.407, 1.196, 10.156], [9.01, -0.011, 14.696], [3.431, 8.839, 12.359], [6.533, 5.921, 14.164], [6.007, 8.105, 12.002], [9.132, 2.937, 5.819], [0.816, 5.0, 5.742], [6.099, 10.469, 7.965], [2.348, 7.88, 10.186], [6.217, 2.586, 6.089], [9.75, 4.507, 8.208], [2.12, 6.384, 12.397], [9.269, 3.171, 7.423], [0.504, 5.069, 7.34], [4.152, 6.164, 6.031], [0.719, 6.55, 5.178], [4.528, 9.345, 10.087], [3.755, 4.588, 6.262], [6.9, 5.423, 11.524], [2.544, 9.824, 8.336], [3.454, 4.271, 7.825], [0.691, 8.518, 12.033], [7.463, 6.754, 8.347], [7.75, 1.379, 12.823], [4.983, 1.945, 9.358], [3.888, 0.28, 6.342], [4.923, 3.544, 5.763], [3.338, 8.687, 9.222], [9.679, 10.195, 7.618], [3.144, 8.822, 16.664], [2.08, 1.76, 20.354], [9.854, 1.751, 20.549], [3.484, 7.001, 20.844], [2.112, 0.003, 22.305], [7.364, 0.003, 22.306], [9.803, 3.412, 16.947], [8.213, 6.993, 18.643], [9.848, 5.248, 20.554], [7.358, 3.502, 22.32], [3.044, 5.188, 16.726], [9.687, 3.35, 14.85], [6.003, 0.005, 18.338], [4.58, 4.88, 12.669], [8.731, 3.498, 20.845], [2.108, 3.5, 22.315], [-0.327, -0.004, 22.364], [-0.364, 6.794, 14.842], [2.071, 5.246, 20.357], [6.027, 3.546, 18.594], [7.321, 5.246, 20.359], [7.284, 5.159, 18.238], [7.33, 1.762, 20.359], [9.854, 8.746, 20.546], [0.429, 8.844, 16.618], [3.264, 7.01, 18.65], [0.821, 1.751, 21.937], [7.36, 6.999, 22.31], [0.662, 0.021, 18.449], [4.919, 7.006, 22.374], [4.199, 7.038, 16.801], [9.741, 0.016, 16.866], [0.713, 3.421, 18.464], [8.542, 3.514, 18.669], [3.484, 3.502, 20.844], [6.072, 1.754, 21.942], [4.6, 8.751, 20.553], [3.187, 1.803, 16.639], [8.52, -0.035, 18.637], [0.688, 7.019, 18.344], [8.406, 8.728, 16.645], [3.241, 3.497, 18.712], [8.428, 5.172, 16.594], [-0.331, 6.999, 22.369], [4.569, 3.645, 17.174], [4.924, 0.002, 22.367], [8.736, 6.997, 20.842], [4.917, 3.502, 22.373], [7.222, 8.852, 18.238], [3.49, 0.004, 20.841], [2.108, 6.999, 22.312], [6.068, 5.251, 21.945], [4.605, 1.755, 20.552], [7.068, 1.777, 18.262], [4.597, 5.254, 20.558], [1.794, 8.812, 18.199], [2.078, 8.75, 20.356], [1.755, 5.214, 18.263], [9.82, 7.07, 16.735], [8.391, 1.757, 16.759], [0.82, 8.746, 21.937], [4.037, 6.49, 14.784], [7.33, 8.749, 20.357], [1.842, 1.704, 18.192], [-0.334, 3.498, 22.371], [8.741, -0.002, 20.839], [6.07, 8.751, 21.939], [3.212, 0.031, 18.66], [5.698, 8.398, 16.971], [0.816, 5.246, 21.941], [5.587, 5.593, 17.25], [4.519, 0.012, 16.885], [4.898, 0.179, 14.963], [1.714, 3.382, 13.685], [5.648, 1.923, 16.815], [0.908, 2.032, 9.147], [0.456, 1.682, 16.594], [1.486, 4.509, 11.305], [6.83, 8.73, 14.87], [4.816, 3.89, 15.018], [0.457, 5.149, 16.667], [1.72, 5.669, 14.683], [3.5, 1.993, 14.455], [6.914, 1.579, 15.02], [8.648, 5.323, 14.206], [8.574, 3.784, 11.018]]}, "run_times": ["melt and quench of 2 cells with the learned potential PET-MAD, 64 runs (158 atoms): 2,185 to 5,118 s each on 4 vCPUs (AMD EPYC, Intel Xeon).", "r²SCAN relaxation, 128 runs (158 atoms): 114 to 1,376 s each on 16 vCPUs (AMD EPYC, Intel Xeon).", "HSE06 single point, 4 runs (158 atoms): 381 to 628 s each on 16 vCPUs (AMD EPYC)."]}